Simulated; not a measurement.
{"formula": "Ba2ZrO4", "space_group": "I4/mmm", "property": "core-level binding energy in X-ray photoemission", "of": {"line": "Zr 3d5/2"}, "method": {"name": "HSE06 without the valence electrons' spin–orbit coupling, with a core electron taken out of one atom in a supercell of 56 atoms, and the valence electrons relaxed (ΔSCF)", "program": "dft", "known_error": "In our tests without moments, this calculation in HSE06 put 15 measured lines of elements past Ti too low by 0.4 to 2.8 eV, so only differences between one element's crystals should be set against measurements."}, "notes": ["The hole leaves the supercell charged. The DFT code adds 0.46 eV for its periodic images, with the electrons' permittivity of 4.1 to 4.2 that it gives in r²SCAN.", "Counted from the valence band's top, an energy tells as much of that top as of the atom's charge, and a spectrum that is counted from the Fermi level would lie higher.", "The energies are the calculation's own, with no measured line to set their scale. In the supercell, the DFT code's search for a lower state of the electrons was off. Satellites, vibrations and surfaces are left out.", "The remaining notes are on the crystal's structure and ground state.", "The gap in r²SCAN is typically 20 to 30% too narrow, by our tests."], "structure": {"cell": {"a": 4.196, "c": 13.474}, "sites": [["Ba", "4e", 0, 0, 0.3527], ["Zr", "2a", 0, 0, 0], ["O", "4c", 0, 0.5, 0], ["O", "4e", 0, 0, 0.1572]], "relaxed_in": "r²SCAN", "starting_structure": "a calculated one from the Materials Project"}, "values": {"binding_energy_from_the_valence_band_top_eV": 177.6, "counted_from": "the valence band's top"}, "ground_state": {"method": "r²SCAN", "program": "dft", "energy_above_hull_meV_per_atom": 0, "magnetic_order": "none"}, "notes_on_the_results": {"notes": ["The same calculation in plain r²SCAN gives 179.46 eV. Part of that difference is the core's own, and alike in all of the element's crystals."]}, "run_times": {"this_property": ["HSE06 single point (7 atoms, 72 k-points): 9 s on 16 vCPUs (AMD EPYC).", "r²SCAN DFPT permittivity and Born charges with their ground state (7 atoms, 72 k-points, 72-point k-mesh for the density and further k-points of its own for the field's response): 15 s on 4 vCPUs (AMD EPYC).", "pydefect, image-charge correction: 2 s on 4 vCPUs (AMD EPYC).", "HSE06 ΔSCF core-level binding energy from a ground state and a spin-polarised core-hole run (56 atoms, 9 k-points): 14 min on 16 vCPUs (AMD EPYC).", "r²SCAN single point (7 atoms, 72 k-points): 5 s on 4 vCPUs (AMD EPYC).", "r²SCAN ΔSCF core-level binding energy from a ground state and a spin-polarised core-hole run (56 atoms, 9 k-points): 26 s on 16 vCPUs (AMD EPYC).", "Together these used 3.9 vCPU-hours."]}}